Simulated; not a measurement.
{"material": "amorphous Bi₃₉Zr₂₄Ba₁₀Te₂₇ oxide", "family": "optical oxide films and glasses", "design": {"base": "Bi", "second": "Te", "second_percent": 27, "third": "Ba", "third_percent": 10, "fourth": "Zr", "fourth_percent": 24}, "nominal_atomic_percent": {"Ba": 3.7, "Bi": 14.42, "O": 63.03, "Te": 9.98, "Zr": 8.87}, "method": "One cell of this glass, which learned potentials quenched from the melt and DFT then relaxed. One cell's values scatter about the glass's. Springs kept the hot anions from pairing. So fast a quench leaves more disorder than a real glass has, and the composition may really crystallise or unmix. VASP then calculated the cells in r²SCAN+rVV10 at one k-point, without spin. A cell counts as relaxed if no force is over 0.15 eV/Å. A learned potential proposes how the ions follow a strain or a field, and directions in which it slides are pinned. That can leave one cell's modulus a fifth too high. The moduli are Voigt's averages, an upper bound. Neighbours are counted within 1.32 times the cation's usual distance to its three nearest anions, and their means are over the cations. The mean bond length averages each kind of bond's median. The formation energy is from the elements' crystals and molecules, whose runs had their own cutoff and k-meshes, with no correction. The electrons' responses are plain r²SCAN's. ε∞ and the Born charges are from our DFT code, by perturbation theory on a 3×3×3 mesh, and the ions' part of κ from its r²SCAN+rVV10 forces at one k-point. For the charges and the ions' part, our DFT code first relaxed each cell's atoms and volume again, in r²SCAN+rVV10. ε∞, the other values and any relaxed structure shown are of the cells as VASP had relaxed them. The spectrum is VASP's, of independent electrons on a 2×2×2 mesh, with the empty bands raised by HSE06's shift. Tauc's line is fitted where α is 30,000 to 200,000 per cm, and no gap is given where it ends well below the cells' lowest transitions. The index is at 633 nm, from our DFT code's ε∞, with that spectrum's dispersion.", "check_against_measurements": {"summary": "Against measurements on dense films and bulk glasses of oxides and oxynitrides, this method's mean error, and its root-mean-square error in a change, were: density 1% low and 5% (45 cases); Young's modulus 18% low and 21% (29 cases); index 1% high and 3% (34 cases); dielectric constant κ 3% low and 37% (76 cases); Tauc gap 13% low and 23% (31 cases, and 1 with no value). Over amorphous materials of all sorts, they were 1% high and 2% for 50 bond lengths, and 1% high and 13% for 53 coordination numbers. No formation energy or thermal conductivity was compared. Those cases had ε∞, the Born charges and the forces from VASP, so the index and κ with our DFT code's haven't been compared with measurements.", "properties": {"density": {"bar": "met", "least_change_taken_as_resolved": "12%"}, "Young's modulus": {"bar": "missed, with an error in a change of 21% (23% among films), against a bar of 11% and 64% for predicting no change", "least_change_taken_as_resolved": "26%"}, "refractive index": {"bar": "missed, with an error in a change of 4.1% among films, against a bar of 3.5% and 19% for predicting no change", "least_change_taken_as_resolved": "7%"}, "dielectric constant κ": {"bar": "missed, with an error in a change of 37% (45% among films), against a bar of 15% and 90% for predicting no change", "least_change_taken_as_resolved": "57%"}, "Tauc gap": {"bar": "missed, with an error in a change of 23%, against a bar of 9% and 39% for predicting no change", "least_change_taken_as_resolved": "26%"}, "mean bond length": {"bar": "missed, with an error in a change of 2.7% among films, against a bar of 2% and 22% for predicting no change", "least_change_taken_as_resolved": "4%"}, "mean coordination number": {"bar": "missed, with an error in a change of 13% (15% among films), against a bar of 10% and 69% for predicting no change", "least_change_taken_as_resolved": "17%"}}}, "atoms_in_the_cell": {"Ba": 4, "Bi": 14, "O": 61, "Te": 9, "Zr": 9}, "density_g_per_cm3": 6.611, "youngs_modulus_gpa": 51.582, "mean_coordination": 5.333, "mean_bond_length_angstrom": 2.255, "formation_energy_ev_per_atom": -2.077, "static_dielectric_constant": 23.076, "refractive_index": 2.192, "tauc_gap_ev": 3.554, "bulk_modulus_gpa": 43.862, "shear_modulus_gpa": 19.778, "electronic_dielectric_constant": 4.543, "hse06_gap_between_levels_at_gamma_ev": 3.684, "failures": [], "structure_from_the_learned_potential": {"cubic_cell_side_angstrom": 11.876, "positions_angstrom": {"Ba": [[11.046, 2.462, 11.668], [1.883, 5.625, 6.188], [6.209, 2.987, 1.949], [3.367, 9.228, 3.475]], "Bi": [[11.175, 9.478, 4.976], [9.143, 6.47, 5.755], [0.403, 6.837, 2.983], [5.538, 7.844, 7.126], [10.375, 4.071, 8.361], [5.948, 6.156, 4.294], [5.886, 0.039, 7.986], [9.609, 4.646, 2.631], [2.648, 8.867, 11.759], [6.328, 11.246, 4.856], [11.453, 9.85, 0.799], [1.734, 0.12, 9.25], [11.812, 7.42, 8.853], [6.117, 9.007, 10.831]], "O": [[8.455, 10.302, 4.257], [7.496, 0.732, 2.61], [4.452, 4.698, 5.334], [6.882, 11.097, 11.225], [9.535, 3.608, 6.539], [11.748, 9.945, 10.399], [8.42, 4.259, 0.216], [4.41, 7.303, 10.841], [0.524, 3.444, 5.784], [4.739, 10.04, 0.179], [2.684, 11.728, 11.652], [2.079, 5.39, 0.946], [11.307, 4.965, 1.273], [3.363, 2.594, 3.772], [10.495, 8.778, 2.945], [8.625, 2.562, 9.347], [3.519, 7.224, 7.701], [0.678, 2.541, 2.997], [11.606, 11.288, 7.966], [3.505, 1.467, 9.815], [8.479, 5.208, 8.563], [8.882, 6.753, 1.492], [0.133, 0.34, 0.909], [4.894, 10.721, 9.397], [5.662, 5.675, 8.66], [0.563, 7.917, 0.433], [4.757, 7.8, 5.167], [1.698, 6.753, 9.971], [0.858, 8.03, 4.753], [0.702, 4.192, 10.656], [6.004, 2.28, 4.674], [3.435, 7.69, 1.447], [5.9, 10.079, 3.098], [1.598, 10.084, 1.542], [10.567, 5.956, 3.999], [6.27, 10.167, 6.735], [5.336, 0.707, 1.001], [6.815, 6.342, 6.194], [6.102, 1.476, 10.021], [2.748, 4.358, 8.544], [6.757, 3.315, 7.1], [10.08, 8.284, 6.297], [10.738, 6.49, 10.349], [1.342, 10.987, 4.861], [11.373, 5.82, 7.553], [0.819, 1.863, 9.694], [10.015, 2.838, 3.985], [7.875, 11.779, 8.785], [10.047, 0.209, 10.318], [7.711, 4.403, 4.154], [7.113, 8.806, 0.945], [2.321, 0.707, 7.149], [2.116, 2.4, 0.699], [6.233, 5.763, 0.881], [8.721, 10.629, 1.768], [8.476, 0.924, 5.08], [1.67, 5.264, 3.679], [7.96, 7.464, 4.084], [4.021, 11.414, 5.167], [4.216, 4.518, 2.121], [3.825, 4.608, 10.944]], "Te": [[2.557, 10.942, 6.259], [6.898, 4.157, 8.804], [8.002, 1.051, 10.351], [4.326, 2.82, 5.373], [7.894, 6.034, 0.007], [10.389, 10.604, 9.191], [11.719, 2.168, 4.668], [1.945, 0.535, 1.4], [9.094, 0.031, 3.4]], "Zr": [[2.29, 3.88, 2.402], [8.462, 8.621, 2.57], [4.087, 5.902, 0.657], [0.388, 5.903, 11.63], [3.664, 6.038, 9.289], [8.063, 2.92, 5.448], [4.713, 0.21, 11.026], [6.614, 10.979, 1.404], [2.423, 3.229, 10.151]]}}, "structure_relaxed_by_dft": {"cubic_cell_side_angstrom": 11.727, "positions_angstrom": {"Ba": [[10.708, 2.507, 11.361], [1.818, 5.851, 5.97], [6.22, 2.988, 1.93], [3.571, 9.28, 3.072]], "Bi": [[11.417, 9.578, 4.565], [9.228, 6.537, 5.786], [0.531, 6.862, 2.637], [5.673, 7.568, 6.943], [10.297, 4.439, 8.322], [5.942, 6.067, 4.101], [5.587, 0.077, 7.971], [9.696, 4.543, 2.755], [2.752, 8.535, 11.134], [6.314, 10.978, 4.889], [10.957, 9.753, 0.795], [1.44, 11.679, 9.491], [11.37, 7.926, 8.336], [6.338, 8.869, 10.588]], "O": [[8.456, 10.214, 4.421], [7.512, 0.76, 2.702], [4.174, 4.712, 5.185], [7.385, 10.811, 11.071], [9.186, 4.261, 6.447], [9.57, 9.115, 8.88], [8.419, 4.089, 0.469], [4.554, 7.238, 10.633], [0.52, 3.542, 5.856], [5.085, 9.889, 0.278], [2.811, 11.294, 0.527], [1.953, 5.282, 0.863], [10.981, 5.56, 1.103], [3.121, 2.494, 3.781], [10.354, 8.469, 2.534], [8.551, 2.521, 9.229], [3.623, 7.166, 7.562], [0.334, 2.776, 2.951], [0.019, 10.626, 8.096], [3.292, 1.307, 10.062], [8.311, 5.198, 8.853], [8.417, 6.36, 1.985], [0.101, 0.309, 0.352], [4.894, 10.483, 9.483], [5.674, 5.469, 8.552], [0.585, 8.116, 0.096], [4.818, 7.727, 4.976], [2.049, 6.744, 10.08], [1.25, 8.177, 4.433], [0.588, 4.179, 10.439], [5.837, 2.47, 4.661], [3.249, 7.586, 1.247], [6.281, 9.735, 2.974], [0.752, 10.315, 2.2], [10.512, 6.052, 4.063], [6.281, 10.03, 6.786], [5.564, 0.688, 0.99], [6.682, 5.833, 6.025], [6.032, 1.26, 9.988], [2.676, 4.266, 8.38], [6.697, 3.094, 7.246], [10.583, 8.521, 6.286], [10.687, 6.382, 9.789], [1.202, 11.024, 5.329], [11.061, 6.093, 7.18], [0.719, 1.853, 9.347], [9.853, 2.677, 4.426], [7.682, 11.638, 8.574], [9.917, 0.062, 9.728], [7.747, 4.259, 3.893], [7.416, 8.579, 0.823], [2.714, 0.007, 7.65], [1.908, 2.347, 0.697], [6.142, 5.581, 0.666], [8.902, 10.594, 1.927], [8.151, 0.928, 5.269], [1.551, 5.214, 3.553], [7.71, 7.514, 4.254], [3.906, 10.832, 5.298], [4.13, 4.441, 2.058], [3.793, 4.449, 10.754]], "Te": [[2.517, 10.305, 6.435], [6.879, 3.948, 8.937], [7.979, 0.884, 10.219], [4.123, 2.865, 5.338], [7.935, 5.889, 0.21], [9.826, 10.821, 8.078], [11.682, 2.218, 4.739], [1.535, 0.511, 1.564], [9.042, 0.148, 3.646]], "Zr": [[2.199, 3.808, 2.316], [8.293, 8.501, 2.668], [3.999, 5.765, 0.558], [0.38, 6.026, 11.21], [3.752, 5.844, 9.065], [7.887, 3.044, 5.498], [4.562, 0.096, 11.108], [6.842, 10.855, 1.346], [2.284, 3.146, 10.006]]}}, "run_times": ["r²SCAN response to a field in our DFT code, 8 runs (97 to 100 atoms): 33 to 56 s each on one H100.", "r²SCAN+rVV10 relaxation in our DFT code, 4 runs (97 to 100 atoms): 128 to 306 s each on 8 vCPUs (AMD EPYC, Intel Xeon).", "r²SCAN+rVV10 force constants in our DFT code, along moves proposed by the learned potential PET-MAD-S 1.6, 4 runs (97 to 100 atoms): 142 to 363 s each on 8 vCPUs (AMD EPYC, Intel Xeon)."]}